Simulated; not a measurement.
{"step": "CH3CH2CHC* → CH3CHCHC* + H*", "face": "NiSi(111)", "about": "Part of a network of reactions for the thermal atomic layer deposition of NiSi on itself. The slab was cut from the crystal at rev-vdW-DF2's lattice (a = 5.156, b = 3.364, c = 5.600 Å), and is 8.2 Å thick, with its lowest 57% of atoms held and Ni and Si outermost. In rev-vdW-DF2 it had the lowest surface energy, by only 1 to 3%, of 39 endings of 9 low-index faces that aren't polar, each in its smallest cell, at chemical potentials midway between those of the film's equilibria with its two neighbouring solids. In rev-vdW-DF2's tests of this slab with Cl, CO and an adatom, a finer k-mesh than the energies' moved an energy of adsorption by up to 0.01 eV (0.8%), a wider cell (where the site was the same) by 0.009 eV (0.7%), and more held layers by 0.03 eV (2.3%), where the percentages are of those energies' mean size.", "method": "Plane-wave PAW DFT in our DFT code. rev-vdW-DF2 made the structures and vibrations, from starts that learned potentials proposed, and r²SCAN+rVV10, optB88-vdW and RPBE are single points on those structures. optB88-vdW is close kin to rev-vdW-DF2, so their agreement shows little, and RPBE has no dispersion, so it binds large fragments too weakly. A star marks what is adsorbed. Each fragment is alone in its cell on a clean face, where a film that grows is crowded and rough. Energies are electronic, with no zero-point energy unless they say so. The slab is Ni42Si48, with its lowest 51 atoms held, in a cell of 1.16 nm² by 27.5 Å, with a dipole correction. Its k-mesh is 2×2 shifted for structures and 3×3 shifted for energies, which are extrapolated from a Gaussian smearing of 0.2 eV. Each energy had a search for lower electronic states. rev-vdW-DF2's also tested for a magnet, and the other methods have spin only where it found one. Wavenumbers are with the slab held still, so by the reduced mass the stretch of a bond to one of its atoms is too low, by up to about half where that atom is much the lighter. Reactants and products are each at their lowest found, and apart, from runs that aren't among those timed here. Atoms count as bonded within 1.22 times the sum of their covalent radii plus 0.1 Å, and hollows of different stacking aren't told apart.", "search": "The learned potential PET-MAD began 18 scans and 40 guesses with the bonds half made, and refined the lowest, which it also tried at 24 other places. Another learned potential climbed from 32 copies of the lowest tops. DFT tried 3 of the lowest paths, and a lower one may exist. Moves between sites and conformers are taken to be faster than the step. One calculator jumped between all these structures, which is the likely cause of any warning on its trajectory's energy.", "known_errors": ["Against 15 barriers of small molecules on Ru, Rh, Ir and NiAl, derived from measurements (three are those of functionals that match molecular beams, one of them RPBE), the mean absolute error was 0.41 eV (46% of the mean size) in rev-vdW-DF2, 0.50 (55%) in r²SCAN+rVV10, 0.35 (39%) in optB88-vdW and 0.16 (18%) in RPBE. On average rev-vdW-DF2 put the 7 from the gas 0.56 eV (77%) too low, the 5 splittings on the surface 0.29 eV (31%) too low and the 3 recombinations 0.28 eV (22%) too high. In rev-vdW-DF2, 29 differences between them of over 0.2 eV (0.87 on average) were 58% off, and 86% had the right sign. So rev-vdW-DF2 missed our pass mark (0.2 eV and 25%, with differences under 50% off and 85% right in sign). RPBE met it. Trends between faces are barely tested. No measured case had a halogen, a precursor or a large ligand, or was on Mo or a silicide.", "A random 162 steps were searched again on PET-MAD alone, about three times as hard and from another seed. In rev-vdW-DF2 its top was over 0.1 eV lower (about 14% of a typical barrier) in 24, and that much higher in 11. Only 10 of the lower ones were converged saddles that lead to the products, and those were at most 0.5 eV lower.", "As a test of the program alone, VASP made r²SCAN+rVV10 single points on the same structures for 1099 steps of smaller fragments without spin. Its barriers differed from our DFT code's by a mean 0.004 eV (0.6% of their mean size), and by at most 0.03."], "outcome": "The top is a saddle that was converged on DFT's forces, with a negative curvature along its mode. DFT relaxations from its two sides gave the structures before and after it. Those could stop at 0.05 eV/Å, so either may be a shelf and no true minimum.", "top_above_the_reactants_eV": {"rev-vdW-DF2": 1.21, "r²SCAN+rVV10": 1.27, "optB88-vdW": 1.21, "RPBE": 1.23, "range": "0.06 eV, 5% of their mean size (0.06 eV without RPBE)"}, "reaction_energy_eV": {"rev-vdW-DF2": 0.05, "r²SCAN+rVV10": -0.01, "optB88-vdW": 0.06, "RPBE": 0.19, "range": "0.20 eV, of values near zero (0.07 eV without RPBE)", "signs": "too near zero to tell"}, "rates": {"about": "By transition-state theory, at kT/h over the highest in free energy of the top and the two sides, with no tunnelling, diffusion or count of equivalent paths. Where two fragments meet, a constant is per site, and is to be multiplied by both coverages. The adsorbate's atoms vibrate harmonically on a rigid slab, with imaginary modes and those under 50 cm⁻¹ raised to that, which understates the entropy of what is loosely bound.", "°C": [200, 300, 400], "forward": {"rev-vdW-DF2_zero_point_change_to_the_top_eV": -0.17, "rev-vdW-DF2_prefactor_over_the_top_at_300_°C_per_s": "8.8e+12", "log10_rate_constant_per_s": {"rev-vdW-DF2": [1.8, 3.8, 5.2], "r²SCAN+rVV10": [1.2, 3.3, 4.8], "optB88-vdW": [1.8, 3.8, 5.2], "RPBE": [1.5, 3.6, 5.0], "range": [0.6, 0.5, 0.4], "range_without_RPBE": [0.6, 0.5, 0.4]}}, "backward": {"rev-vdW-DF2_zero_point_change_to_the_top_eV": -0.04, "rev-vdW-DF2_prefactor_over_the_top_at_300_°C_per_s": "2.0e+13", "log10_rate_constant_per_s": {"rev-vdW-DF2": [1.3, 3.4, 4.9], "r²SCAN+rVV10": [0.0, 2.4, 4.1], "optB88-vdW": [1.5, 3.6, 5.1], "RPBE": [2.5, 4.5, 5.8], "range": [2.5, 2.1, 1.7], "range_without_RPBE": [1.5, 1.2, 1.0]}}}, "in_rev-vdW-DF2": {"apart": {"CH3CH2CHC*": "C to 1 Ni and 2 Si; C to 1 Si", "CH3CHCHC*": "C to 1 Ni and 2 Si; C to 1 Si (×2)", "H*": "H to 1 Si"}, "along_the_path": {"before": {"eV_against_the_top_on_the_structures_mesh": -1.2, "parting_C4–H6_Å": 1.1, "bonded": "C to 1 Ni and 2 Si; C to 1 Si"}, "top": {"eV_against_the_top_on_the_structures_mesh": 0.0, "parting_C4–H6_Å": 1.49, "bonded": "C to 2 Si; H to 1 Si"}, "after": {"eV_against_the_top_on_the_structures_mesh": -0.5, "parting_C4–H6_Å": 3.01, "bonded": "C to 1 Ni and 2 Si; H to 1 Si"}}, "at_the_top": {"bonds_to_the_slab_Å": {"C1–Si(s)": [1.88, 1.88], "H6–Si(s)": [1.66]}, "own_bonds_Å": {"C1–C2": 1.4, "C2–C4": 1.41, "C4–C7": 1.5}, "bader_charge_e": -1.62, "bader_charges_e": {"C1": -1.43, "C2": -0.0, "C4": -0.03, "C7": 0.04}, "work_function_eV": {"clean": 4.92, "with_it": 4.36}, "largest_move_of_a_slab_atom_Å": 0.37, "wavenumbers_cm-1": "813i 79 117 163 169 257 280 322 406 530 714 783 851 920 987 1088 1105 1179 1210 1291 1301 1361 1429 1438 1502 2938 2974 2992 2997 3024", "structure_Å": "C1 0.00 0.00 0.52; C2 -0.14 -0.63 1.76; H3 -1.15 -0.99 2.04; C4 0.92 -1.18 2.50; H5 1.91 -0.73 2.36; H6 1.23 -2.30 1.57; C7 0.70 -1.87 3.82; H8 -0.28 -2.36 3.85; H9 1.48 -2.63 4.01; H10 0.75 -1.14 4.64; Si(s) -1.49 -0.10 -0.62; Si(s) 1.62 0.58 -0.25; Si(s) 1.57 -2.74 0.00"}}, "run_times": ["a search for a fragment's poses with the learned potential PET-MAD (100 atoms): 822 s on 16 vCPUs (AMD EPYC).", "a search for a step's saddles with the learned potential PET-MAD (100 atoms): 844 s on 16 vCPUs (AMD EPYC).", "rev-vdW-DF2 search for a saddle and its ends in our DFT code, with the learned potential PET-MAD choosing the steps (100 atoms): 1,124 s on 16 vCPUs (AMD EPYC).", "rev-vdW-DF2 relaxation of a slab in our DFT code (90 atoms): 40 s on 16 vCPUs (AMD EPYC).", "rev-vdW-DF2 single point on a slab in our DFT code, with a search for lower electronic states, 3 runs (90 to 100 atoms): 25 to 306 s each on 16 vCPUs (AMD EPYC).", "r²SCAN+rVV10 single point on a slab in our DFT code, with a search for lower electronic states, 2 runs (90 to 100 atoms): 156 to 171 s each on 16 vCPUs (AMD EPYC).", "optB88-vdW single point on a slab in our DFT code, with a search for lower electronic states, 2 runs (90 to 100 atoms): 38 to 60 s each on 16 vCPUs (AMD EPYC).", "RPBE single point on a slab in our DFT code, with a search for lower electronic states, 2 runs (90 to 100 atoms): 40 to 41 s each on 16 vCPUs (AMD EPYC).", "searches for saddles and their ends with a learned potential, and not DFT (100 atoms): 31 s on one shared H100.", "rev-vdW-DF2 force constants of an adsorbate by finite differences in our DFT code, 2 runs (100 atoms): 531 to 661 s each on 16 vCPUs (AMD EPYC)."]}